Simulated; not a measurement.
{"property": "how strain changes a hop's barrier", "host": "hcp Ru", "formula": "Ru", "defect": "Al on a site of Ru paired with a vacancy of Ru", "symbol": "Al_Ru–v_Ru", "method": "Plane-wave PAW DFT, in a supercell of 96 sites with 4×4×4 k-points, Methfessel–Paxton smearing of 0.2 eV and the defect's own symmetry, at 0 K and without vibrations, dispersion or spin–orbit coupling. The starts are the lowest form and the highest saddle of the lowest path for long-range travel that a search with elastic bands had found in r²SCAN, without strain and with an older build. That path keeps the vacancy within 3.8 Å of the guest. PBEsol relaxed the atoms to 0.005 eV/Å without strain, and to 0.01 at each strain of the series. The saddle, to twice those forces, came from a minimum-mode search on 2×2×2 k-points that tested its curvature and order once but not its ends, and was mostly followed by relaxations across that mode and our own Newton steps along it. r²SCAN and RPBE each moved the atoms again, without strain. Each method has its own lattice and elastic constants, and its cutoff's middle is 390 eV in PBEsol, 450 eV in r²SCAN and 390 eV in RPBE. Each relaxed cell was searched for lower electronic states of that symmetry. A strained one starts from the unstrained structure and magnetic order, so another form may come lower under strain. Dipoles come from the stress less the perfect supercell's, averaged over the defect's own symmetry.", "known_error": "This kind missed its check against measurements. The main methods missed five measured migration volumes, all small and four of them in metals, by 93% of their mean size on average, and one in its sign. PBEsol came within 15% on average of ten activation volumes of diffusion in Cu, Ag, Au and Al, but those are mostly the vacancy's formation. Five interstitials' anisotropies at rest in bcc metals came within 4% on average, though four were measured only as one range. No compound or saddle's anisotropy was checked. The k-mesh suits the barrier and the migration volume, in which its error mostly cancels, but is coarse for each state's own relaxation volume and dipole. ", "definitions": "Strain and stress are positive in tension. The conventional cell's a lies along x and its b in the plane of x and y, and tensors are listed as xx, yy, zz, yz, xz and xy. The elastic dipole is minus the formation energy's slope in the strain, with the atoms' chemical potentials fixed. The relaxation volume is that energy's slope in the pressure, where 1 Å³ is 6.24 meV/GPa. It's the crystal's change of volume at a fixed number of sites. An atom's listed neighbours are only its nearest, and may leave out bonds that are over about a tenth longer. So these volumes and the series leave out the new site that a vacancy's atom may take elsewhere, which its formation volume and enthalpy would include. The barrier is the saddle's energy over the lowest form's, which needn't lie beside it, and leaves out the defect's formation. The migration dipole is the saddle's less the mean over the lowest form's orientations, and a positive migration volume means that pressure raises the barrier. Under biaxial strain the crystal is a film on the named plane with a free face, and under uniaxial stress a bar along the named direction with free sides, both by linear elasticity. Slopes are for the printed orientation under each equivalent plane or direction. The series takes at each sign the one that lowers the energy most, as if the defect could turn, and does so for the form and the saddle separately, so it gives the easiest copy of this hop, which needn't be enough for long-range travel. The barrier's slopes hold only while a strain splits the lowest form's orientations by less than kT.", "notes": ["In this host the slopes under biaxial strain or uniaxial stress may depend on the k-mesh. In three of eight repeats on a finer k-mesh in non-cubic metals, a single defect's slope under biaxial strain or uniaxial stress moved by 12 to 17%, while its volume held.", "Another form lay within 0.15 eV of the lowest, and could fall below it under strain."], "host_crystal": {"space_group": "P6_3/mmc", "a_b_c_Å": {"PBEsol": [2.691, 2.691, 4.247], "r²SCAN": [2.704, 2.704, 4.262], "RPBE": [2.734, 2.734, 4.312]}, "volume_per_atom_Å3": {"PBEsol": 13.32, "r²SCAN": 13.49, "RPBE": 13.96}, "bulk_modulus_GPa": {"PBEsol": 347, "r²SCAN": 338, "RPBE": 296}, "elastic_constants_in_PBEsol_GPa": {"C11": 630, "C12": 203, "C13": 189, "C33": 711, "C44": 209, "C66": 214}}, "lowest_form": {"structure_in_PBEsol": {"point_group_within_0.04_Å": "m", "in_words": "One Al has 11 Ru at 2.62 to 2.75 Å, and lies on a site of Ru, which in the perfect crystal has 12 neighbours at a mean 2.66 Å. A site of Ru, which in the perfect crystal has 12 neighbours at a mean 2.66 Å, is empty, with 1 Al at 2.56 Å and 11 Ru at 2.60 to 2.69 Å from its middle.", "nearest_atoms_Å": ["Al -0.66 0.38 -1.03", "Ru 0.66 -1.90 3.14", "Ru 1.97 0.38 3.14", "Ru -0.67 0.38 3.16", "Ru -0.69 1.94 1.07", "Ru 0.67 -1.92 -1.08", "Ru 2.00 0.38 -1.08", "Ru -2.03 -0.37 1.07", "Ru 0.66 -0.38 -3.25", "Ru 2.00 -2.70 1.04", "Ru 3.34 -0.38 1.04", "Ru 2.00 1.94 1.03", "Ru -0.68 -2.71 1.03", "Ru 0.67 2.73 -1.07", "Ru -2.03 -1.94 -1.07", "Ru -0.69 1.95 -3.23", "Ru -2.03 -0.38 -3.23", "Ru -2.05 2.74 -1.09", "Ru -3.40 0.41 -1.09"]}, "Bader_charges_and_volumes_in_PBEsol": "Al +1.83 e and 6.3 Å³", "elastic_dipole_eV": {"PBEsol": [-8.1, -8.2, -4.0, -0.2, 0.3, -0.1], "r²SCAN": [-8.1, -8.1, -4.0, -0.3, 0.5, -0.1], "RPBE": [-6.9, -7.1, -3.0, -0.2, 0.4, -0.1]}, "relaxation_volume_Å3": {"PBEsol": -3.2, "r²SCAN": -3.2, "RPBE": -3.1}}, "saddle": {"structure_in_PBEsol": {"point_group_within_0.04_Å": "1", "in_words": "One Al has 9 Ru at 2.45 to 2.67 Å, and lies 0.20 Å from a site of Ru, which in the perfect crystal has 12 neighbours at a mean 2.66 Å. One Ru lies between the sites, with 3 Ru at 2.42 to 2.46 Å and 1 Al at 2.45 Å. A site of Ru, which in the perfect crystal has 12 neighbours at a mean 2.66 Å, is empty, with 10 Ru at 2.59 to 2.79 Å and 1 Al at 2.80 Å from its middle. A site of Ru, which in the perfect crystal has 12 neighbours at a mean 2.66 Å, is empty, with 10 Ru at 2.60 to 2.81 Å and 1 Al at 2.87 Å from its middle.", "nearest_atoms_Å": ["Al -1.64 0.31 -0.85", "Ru 0.51 -0.10 0.28", "Ru -0.16 -2.15 -0.83", "Ru 2.65 -0.49 1.40", "Ru 1.27 1.94 1.42", "Ru -2.84 -0.51 -2.94", "Ru -1.45 1.85 -2.93", "Ru 1.22 0.28 3.44", "Ru -4.22 0.29 -0.78", "Ru -0.09 -0.47 -2.87", "Ru -0.11 -2.01 3.46", "Ru 2.56 -0.47 -2.88", "Ru 1.24 1.80 -2.89", "Ru -1.42 0.27 3.48", "Ru -2.83 2.63 -0.77", "Ru -2.78 -0.49 1.37", "Ru -1.40 1.79 1.34", "Ru -0.08 2.58 -0.76", "Ru 2.56 -2.02 -0.76", "Ru 1.23 -2.79 1.34"]}, "Bader_charges_and_volumes_in_PBEsol": "Al +1.89 e and 5.5 Å³; Ru -0.27 e and 17.7 Å³", "elastic_dipole_eV": {"PBEsol": [-1.8, -5.5, -3.0, 2.8, 4.8, 4.4], "r²SCAN": [-1.7, -5.3, -2.8, 2.4, 4.5, 4.2], "RPBE": [-1.1, -4.5, -1.7, 2.4, 4.3, 3.9]}, "relaxation_volume_Å3": {"PBEsol": -1.6, "r²SCAN": -1.6, "RPBE": -1.3}}, "hop": {"largest_moves_between_its_ends": "Ru by (-1.3, -0.8, 2.2) Å", "barrier_eV": {"PBEsol": 2.2, "r²SCAN": 2.11, "RPBE": 1.96}, "migration_dipole_eV": {"PBEsol": [6.3, 2.6, 0.9, 2.8, 4.8, 4.4], "r²SCAN": [6.4, 2.8, 1.2, 2.4, 4.5, 4.2], "RPBE": [5.9, 2.5, 1.3, 2.4, 4.3, 3.9]}, "migration_volume_Å3": {"PBEsol": 1.6, "r²SCAN": 1.7, "RPBE": 1.8}, "slopes_of_the_barrier": {"meV_per_%_of_biaxial_strain": {"(0 0 1)": {"PBEsol": -84, "r²SCAN": -86, "RPBE": -78}}, "meV_per_%_of_strain_under_uniaxial_stress": {"[1 0 0]": {"PBEsol": -55, "r²SCAN": -54, "RPBE": -51}, "[1 1 0]": {"PBEsol": -68, "r²SCAN": -66, "RPBE": -61}, "[0 1 0]": {"PBEsol": 29, "r²SCAN": 26, "RPBE": 24}}}, "classical_rates_with_an_assumed_prefactor_of_1e13_per_s": {"at_400_°C": {"log10_of_hops_per_s": {"PBEsol": -3.5, "r²SCAN": -2.8, "RPBE": -1.7}, "factor_at_1_GPa_of_pressure": {"PBEsol": 0.84, "r²SCAN": 0.83, "RPBE": 0.82}, "range_of_the_methods_in_decades": 1.8}}}, "agreement_of_the_methods": "Each of the defect's volumes and slopes has 3 methods. Of the 7 that aren't close to zero, they agree on every sign, and their range is a median 11% of the largest size.", "series_in_PBEsol": {"hydrostatic_pressure": {"volume_change_%": [-1.5, 0.0, 1.5], "pressure_GPa": [5.41, 0.0, -5.01], "lowest_form": {"mean_distance_from_Al_to_its_11_nearest_Ru_Å": [2.668, 2.685, 2.702], "mean_distance_from_an_empty_site_of_Ru_to_its_neighbours_Å": [2.626, 2.644, 2.662]}, "saddle": {"mean_distance_from_Al_to_its_9_nearest_Ru_Å": [2.584, 2.601, 2.618], "mean_distance_from_an_empty_site_of_Ru_to_its_neighbours_less_any_that_has_left_its_site_Å": [2.673, 2.69, 2.707]}, "barrier_eV": [2.248, 2.197, 2.146]}, "biaxial_strain_on_(0 0 1)": {"strain_%": [-2.0, -1.0, 0.0, 1.0, 2.0], "stress_GPa": [-16.55, -7.79, 0.0, 6.87, 12.88], "volume_change_per_unit_strain": 1.47, "lowest_form": {"mean_distance_from_Al_to_its_11_nearest_Ru_Å": [2.651, 2.668, 2.685, 2.703, 2.721], "mean_distance_from_an_empty_site_of_Ru_to_its_neighbours_Å": [2.612, 2.628, 2.644, 2.66, 2.677]}, "saddle": {"mean_distance_from_Al_to_its_9_nearest_Ru_Å": [2.582, 2.591, 2.601, 2.612, 2.624], "mean_distance_from_an_empty_site_of_Ru_to_its_neighbours_less_any_that_has_left_its_site_Å": [2.659, 2.674, 2.69, 2.706, 2.723]}, "barrier_eV": [2.324, 2.273, 2.197, 2.107, 2.011]}, "uniaxial_stress_along_[1 0 0]_unless_another_is_named": {"strain_%": [-1.0, 0.0, 1.0], "stress_GPa": [-5.65, 0.0, 5.15], "volume_change_per_unit_strain": 0.54, "lowest_form": {"direction": ["[1 1 0]", null, "[1 0 0]"], "mean_distance_from_Al_to_its_11_nearest_Ru_Å": [2.68, 2.685, 2.692], "mean_distance_from_an_empty_site_of_Ru_to_its_neighbours_Å": [2.638, 2.644, 2.65]}, "saddle": {"direction": ["[0 1 0]", null, "[1 1 0]"], "mean_distance_from_Al_to_its_9_nearest_Ru_Å": [2.599, 2.601, 2.604], "mean_distance_from_an_empty_site_of_Ru_to_its_neighbours_less_any_that_has_left_its_site_Å": [2.683, 2.69, 2.696]}, "barrier_eV": [2.168, 2.197, 2.127]}}, "run_times": ["PBEsol relaxation and search for lower states of the perfect supercell, in the DFT code (96 atoms): 56 s on 32 vCPUs (AMD EPYC).", "PBEsol relaxation and search for lower states, in the DFT code (95 atoms): 342 s on 32 vCPUs (AMD EPYC).", "PBEsol relaxations and searches for lower states under strain of the perfect supercell, in the DFT code, 5 runs (96 atoms): 111 to 219 s each on 32 vCPUs (AMD EPYC).", "PBEsol relaxations and searches for lower states under strain, in the DFT code, 3 runs (95 atoms): 571 to 1,150 s each on 32 vCPUs (AMD EPYC).", "PBEsol saddle search, in the DFT code (95 atoms): 261 s on 32 vCPUs (AMD EPYC).", "PBEsol saddle search and search for lower states, in the DFT code (95 atoms): 363 s on 32 vCPUs (AMD EPYC).", "PBEsol saddle searches and searches for lower states under strain, in the DFT code, 3 runs (95 atoms): 688 to 1,286 s each on 32 vCPUs (AMD EPYC).", "r²SCAN relaxation and search for lower states of the perfect supercell, in the DFT code (96 atoms): 87 s on 32 vCPUs (AMD EPYC).", "r²SCAN relaxation and search for lower states, in the DFT code (95 atoms): 504 s on 32 vCPUs (AMD EPYC).", "r²SCAN saddle search and search for lower states, in the DFT code (95 atoms): 1,751 s on 32 vCPUs (AMD EPYC).", "RPBE relaxation and search for lower states of the perfect supercell, in the DFT code (96 atoms): 60 s on 32 vCPUs (AMD EPYC).", "RPBE relaxation and search for lower states, in the DFT code (95 atoms): 261 s on 32 vCPUs (AMD EPYC).", "RPBE saddle search and search for lower states, in the DFT code (95 atoms): 319 s on 32 vCPUs (AMD EPYC)."]}